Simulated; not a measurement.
{"defect": "interstitial In", "place": "6.2 Å into the amorphous In₃GaZn₂O₈ from interface 2, amorphous In₃GaZn₂O₈ over amorphous HfO₂", "stack": "amorphous HfO₂ on amorphous In₃GaZn₂O₈", "series": ["interstitial In in a stack of amorphous HfO₂ on amorphous In₃GaZn₂O₈, by its depth at interface 1, amorphous In₃GaZn₂O₈ under amorphous HfO₂"], "model": "The clean cell has 260 atoms and is 11.0 × 11.0 Å in the plane. It repeats 14 Å of amorphous In₃GaZn₂O₈ and 12 Å of amorphous HfO₂, with no vacuum. The periodic stack has 14 Å of amorphous In₃GaZn₂O₈ and 12 Å of amorphous HfO₂, with two abrupt interfaces and no hydrogen. Both glasses were melted and quenched together, with walls to keep their cations from mixing, on the learned potential NEP89, and then annealed on the learned potential PET-MAD, while a restraint kept the layers from polarising along the normal. This one was chosen from 8 that r²SCAN relaxed, by their energies, gaps, built-in fields and odd coordinations. It was quenched as InGaZnO₄, and In then replaced half of the Ga, evenly in depth and on the sites with more neighbours. r²SCAN aged it by keeping whichever of 812 local disturbances lowered it, and relaxed its atoms and its period at a fixed area. The glass rearranged on that replacement, with atoms moving by up to 2.3 Å, so a site may have other neighbours than in the InGaZnO₄ stack. The disorder of so small a cell leaves a built-in field of about 0.4 V/nm in the amorphous In₃GaZn₂O₈, in r²SCAN. It is one model of many possible local structures.", "method": "Plane-wave PAW DFT in our DFT code, with waves that fade out about a cutoff of 510 eV and end at 561, the one k-point (¼, ¼, ¼) and 0.01 eV of Gaussian smearing. The meta-GGA r²SCAN and the screened hybrid HSE06 each relaxed all the atoms, at a fixed lattice. The learned potential PET-MAD, which knows no charge, relaxed 74 starts near this site and proposed 19 forms. Rough neutral single points, and then the relaxed states' orbitals, suggested which charges could be stable with the Fermi level between about -0.3 and 2.5 eV on HSE06's scale below. No charge past ±4 was tried, nor past ±2 in a cell that differs from the clean one only by an O atom or an added H. r²SCAN relaxed the likeliest forms, and some that were built by rule, with the charge +3, +2 or 0. In each charge that it held, it also relaxed any new form among the lowest two that another learned potential found from those forms and 32 or more distortions. That search had two rounds, whose starts and forms are counted together, repeats included. The second had more and other distortions, and handed up to twice as many forms to r²SCAN. HSE06 relaxed the lowest of them and further starts, with the charge +3 or +2. Each charge's lowest state was then solved again, in every functional, with a free spin and a search for lower electronic states. A charge counts only if it stays at the defect. Its periodic images are removed by this study's own solution of Komsa and Pasquarello's model, with a Gaussian charge and a fitted dipole between layers of calculated permittivity, lined up at the far atoms. As a check, HSE06 relaxed each state again in a cell of twice the area, without that search. A layer's band edges are calculated apart, in the same functional on a k-mesh, and lined up by the potential at its inner atoms. They are the bulk material's, and lack a thin layer's confinement, though a monolayer's are those of the lone sheet. A crystal's have r²SCAN's shift from spin–orbit coupling, which nothing else has, and a glass's lie in the tails of its bands. No energy has vibrations or temperature.", "known_errors": "Against 10 measured levels of dangling bonds at Si and SiC under SiO₂, HSE06 was 0.58 eV off on average (28% of the gap). That failed our check, as it did no better between like cases than predicting no change. On Si its +1/0 levels were on average 0.31 eV too low (28%), and its 0/−1 levels 0.13 eV too high (12%). On SiC those of a C adatom over a second-layer C, which may not be the measured centre, were 2.01 eV too high (62%). Against 46 measured levels of main-group defects in bulk crystals, placed in the middle of such stacks' channels, HSE06 gave a value for 43, and was 0.13 eV off on average (7% of the gap). That missed our marks, but beat predicting no change between like cases. Against 24 measured levels of transition metals placed likewise, HSE06 was 0.18 eV off on average (13% of the gap). That passed our check. Against 9 measured levels in insulators, which are less surely assigned, HSE06 gave a value for 7, and was 0.54 eV off on average (8% of the insulator's calculated gap), mostly too low. That missed our marks, but beat predicting no change between like cases. Against 36 measured valence offsets at insulators, HSE06 was 0.73 eV off on average (36% of their size), mostly too low. That missed our marks, but beat predicting no change between like cases. HSE06's isotropic hyperfine couplings were a median of 22% from 9 measured ones. That missed our marks, but beat predicting no change between like cases. A 4×4 k-mesh moved r²SCAN's formation energies of seven defects by up to 0.03 eV (about 1%) in a stack on Si that is 12 Å wide, and a Si vacancy's by 0.18 eV (about 5%) in one of 11 Å. The search for forms had one round unless the method says two, and it can miss a lower one, above all in a glass. After one round, a harder search put some charge over 0.1 eV lower in r²SCAN in 18 of 70 random defects, by 0.55 eV on average (19% of those formation energies) and up to 1.3. After two, a third round did so in 8 of 50 others, by 0.47 eV on average (23% of those formation energies) and up to 1.0. A state with fewer than two unpaired electrons had our DFT code's light search for lower electronic states, and its standard one lowered none of 180 such states. In 139 defects, VASP's r²SCAN levels on the same structures differed by 0.02 eV on average (0.8% of the first layer's HSE06 gap).", "notes": ["In HSE06 these atoms have left their sites in the clean stack, by up to 1.7 Å: in charge +3, In22. The energies and levels of such a charge include that rearrangement.", "In HSE06's charge +3 the stack has rebonded well beyond the defect, and an atom over 5 Å away has moved by over 1 Å. Its energy and levels include that rearrangement.", "In HSE06's charge +3 the added atom has pushed one of the stack's own over 2 Å away. The place given is the added atom's, and the trap may lie several Å from it.", "In HSE06's charge +3 the atoms that have moved or rebonded reach nearly or right across the cell, so that form may need its own periodic images. ", "None of the other charges that were tried gave HSE06 a deep level in that range. This cell can't show a shallow level."], "conventions": "Edges, levels and orbitals count from each functional's own valence edge of amorphous In₃GaZn₂O₈, where that layer comes nearest to the defect. A formation energy has the Fermi level there, and exchanges atoms with tetragonal In. A solid element has its r²SCAN structure, a dense k-mesh, and no spin unless it's Cr, Mn, Fe, Co or Ni. A hybrid's energy for a metal is a doubtful zero, as the program often warned there of an unstable state, and its search lowered Co and Ni by 0.1 to 0.3 eV an atom. Atoms keep their numbers in the clean stack. The near atoms' places count from the defect's centre, with z across the layers. Each is at its periodic image nearest that, so a bond may cross the cell's edge. An IAO charge is an atom's charge in our DFT code's intrinsic atomic orbitals.", "band_edges_eV": {"HSE06": {"amorphous In₃GaZn₂O₈": {"valence": 0.0, "conduction": 2.26}, "amorphous HfO₂": {"valence": -0.21, "conduction": 5.34}}, "HISS": {"amorphous In₃GaZn₂O₈": {"valence": 0.0, "conduction": 3.19}, "amorphous HfO₂": {"valence": -0.23, "conduction": 6.13}}, "TASK": {"amorphous In₃GaZn₂O₈": {"valence": 0.0, "conduction": 2.07}, "amorphous HfO₂": {"valence": -0.4, "conduction": 4.92}}, "r²SCAN": {"amorphous In₃GaZn₂O₈": {"valence": 0.0, "conduction": 1.18}, "amorphous HfO₂": {"valence": -0.31, "conduction": 4.13}}}, "lowest held charges as the Fermi level rises through the gap of amorphous In₃GaZn₂O₈": {"HSE06": ["+3"], "HISS": ["+3"], "TASK": ["+3"], "r²SCAN": ["+3"]}, "charge_states": [{"charge": "+3", "formation_energy_eV": {"HSE06": -6.86, "HISS": -8.58, "r²SCAN": -4.61}, "in_HSE06": {"net_spin_moment_mu_B": 0, "atoms": [{"atom": "In261", "bonds_angstrom": {"O245": 2.09, "O65": 2.121, "O116": 2.141, "O240": 2.186, "O66": 2.316, "O118": 2.341}, "iao_charge": 1.16}, {"atom": "In9", "bonds_angstrom": {"O132": 2.081, "O260": 2.13, "O83": 2.199, "O250": 2.206, "O65": 2.218, "O218": 2.266}, "iao_charge": 1.2, "iao_charge_in_the_clean_stack": 1.18}, {"atom": "O121", "bonds_angstrom": {"Ga17": 1.89, "Zn59": 2.033, "In29": 2.136}, "bond_angles_degrees": [88.8, 101.1, 113.2], "iao_charge": -0.92, "iao_charge_in_the_clean_stack": -0.94}, {"atom": "In13", "bonds_angstrom": {"O110": 2.049, "O206": 2.093, "O102": 2.096, "O107": 2.123, "O231": 2.242}, "iao_charge": 1.15, "iao_charge_in_the_clean_stack": 1.13}, {"atom": "O222", "bonds_angstrom": {"Ga10": 1.862, "In24": 2.207, "In22": 2.238}, "bond_angles_degrees": [94.8, 115.3, 121.6], "iao_charge": -0.8, "iao_charge_in_the_clean_stack": -0.8}, {"atom": "Ga17", "bonds_angstrom": {"O236": 1.814, "O65": 1.839, "O122": 1.871, "O121": 1.89}, "bond_angles_degrees": [97.1, 102.5, 103.8, 104.7, 117.0, 127.5], "iao_charge": 1.01, "iao_charge_in_the_clean_stack": 1.02}, {"atom": "O245", "bonds_angstrom": {"Zn54": 1.924, "In261": 2.09, "In25": 2.162}, "bond_angles_degrees": [92.6, 113.6, 144.2], "iao_charge": -0.99, "iao_charge_in_the_clean_stack": -0.99}, {"atom": "Ga19", "bonds_angstrom": {"O250": 1.823, "O251": 1.828, "O104": 1.857, "O76": 1.95}, "bond_angles_degrees": [86.3, 98.8, 108.2, 108.5, 120.6, 126.3], "iao_charge": 1.02, "iao_charge_in_the_clean_stack": 1.0}], "new_bonds_angstrom": {"Ga17–O121": 1.89, "In22–O203": 2.21, "In22–O222": 2.24, "In25–O69": 2.13, "In25–O101": 1.97, "In25–O235": 2.34, "Zn49–O99": 2.21, "Zn59–O104": 2.23, "O65–In261": 2.12, "O66–In261": 2.32, "O116–In261": 2.14, "O118–In261": 2.34, "O240–In261": 2.19, "O245–In261": 2.09}, "broken_bonds_angstrom": {"In9–O121": 2.8, "In13–O222": 2.63, "Ga17–O245": 2.76, "Ga19–O121": 2.57, "In22–O101": 3.84, "In25–O65": 3.68, "In25–O116": 4.67, "In25–O240": 3.78, "In30–O66": 3.09, "Zn42–O218": 2.58, "Zn59–O236": 2.48}, "largest_move_of_a_host_atom_angstrom": {"within 5 Å": 2.66, "beyond": 1.71}, "included_correction_for_periodic_images_eV": 0.2, "near_atoms_angstrom": {"In261": [0.0, 0.0, 0.0], "O245": [1.69, 1.06, -0.62], "O65": [1.12, -0.49, 1.73], "O116": [-2.0, -0.69, 0.33], "O240": [-0.92, 0.5, -1.92], "O66": [-0.41, 1.78, 1.42], "O118": [0.18, -2.28, -0.51], "Zn56": [-1.35, -2.56, 0.76], "In25": [0.99, 2.89, 0.29], "Ga17": [2.91, -0.49, 1.31], "In37": [-2.74, -0.49, -1.69], "Zn54": [2.54, 0.32, -2.18], "Zn48": [0.52, 1.17, 3.11], "In30": [-2.51, -0.27, 2.35], "In6": [-0.15, -2.3, -2.61], "O83": [-1.19, -1.97, 2.61], "Ga16": [1.75, -3.14, 0.25], "O122": [3.08, -1.87, 0.06], "In9": [0.88, -2.0, 3.35], "O260": [1.14, -3.57, 1.93], "O236": [3.99, 0.96, 1.08], "O132": [0.68, -0.27, 4.49], "O121": [3.54, -1.22, 2.93], "Zn59": [4.0, 0.66, 3.55], "O102": [-3.41, 2.6, -3.49], "In22": [0.03, -5.46, -1.07], "In24": [-3.44, -4.14, -1.63], "O218": [-0.23, -3.59, 4.51], "O250": [2.09, -2.53, 5.11], "O222": [-1.82, -5.47, -2.33], "In29": [5.49, -2.09, 2.76], "Ga10": [-0.92, -5.15, -3.93], "Ga19": [3.65, -1.64, 5.46], "O104": [3.83, 0.19, 5.72], "O206": [-4.55, 5.06, -2.01], "In13": [-3.73, 4.63, -3.89], "O231": [-3.66, -4.23, -4.55], "O107": [-2.07, 4.8, -5.2], "O251": [5.03, -2.63, 4.8], "O76": [3.65, -1.79, 7.4], "O110": [5.46, 4.81, -4.84]}}, "higher_forms_without_the_electronic_search": {"HSE06": [{"eV_higher": 0.05, "net_spin_moment_mu_B": 0, "new_bonds_angstrom": {"Ga17–O121": 1.88, "In22–O118": 2.35, "In22–O203": 2.21, "In22–O222": 2.25, "In25–O69": 2.11, "In25–O101": 1.97, "In25–O235": 2.26, "Zn49–O99": 2.19, "Zn59–O104": 2.23, "O65–In261": 2.1, "O66–In261": 2.18, "O116–In261": 2.12, "O240–In261": 2.15, "O245–In261": 2.08}, "broken_bonds_angstrom": {"In13–O222": 2.62, "Ga17–O245": 2.86, "Ga19–O121": 2.63, "In22–O101": 3.98, "In25–O65": 3.88, "In25–O116": 4.79, "In25–O240": 3.86, "In30–O66": 3.22, "Zn59–O236": 2.5}}], "r²SCAN": [{"eV_higher": 0.24, "net_spin_moment_mu_B": 0, "new_bonds_angstrom": {"In6–O240": 2.31, "Ga17–O121": 1.89, "In22–O118": 2.32, "In22–O203": 2.19, "In22–O222": 2.39, "In25–O69": 2.11, "In25–O101": 1.98, "In25–O235": 2.28, "Zn59–O104": 2.28, "O65–In261": 2.09, "O66–In261": 2.23, "O116–In261": 2.15, "O240–In261": 2.12, "O245–In261": 2.1}, "broken_bonds_angstrom": {"In13–O222": 2.63, "Ga17–O245": 2.91, "Ga19–O121": 2.61, "In22–O101": 3.94, "In25–O65": 3.86, "In25–O116": 4.76, "In25–O240": 4.21, "In30–O66": 3.16, "In36–O240": 3.26, "Zn59–O236": 2.45}}, {"eV_higher": 0.66, "net_spin_moment_mu_B": 0, "new_bonds_angstrom": {"Zn48–O101": 1.91, "Zn48–O235": 1.97, "Zn48–O249": 2.02, "O65–In261": 2.19, "O66–In261": 2.1, "O79–In261": 2.34, "O80–In261": 2.27, "O90–In261": 2.13, "O132–In261": 2.06}, "broken_bonds_angstrom": {"In3–O101": 2.5, "In30–O66": 3.32, "Zn48–O65": 4.01, "Zn48–O80": 3.0, "Zn48–O90": 3.22, "Zn48–O132": 4.73}}, {"eV_higher": 0.69, "net_spin_moment_mu_B": 0, "new_bonds_angstrom": {"In25–O69": 2.3, "In29–O209": 2.24, "Zn56–O185": 1.87, "Zn56–O197": 2.05, "O83–In261": 2.08, "O116–In261": 2.19, "O118–In261": 2.02, "O253–In261": 2.22, "O260–In261": 2.23}, "broken_bonds_angstrom": {"In25–O116": 3.26, "In33–O197": 2.89, "In34–O209": 2.77, "Zn56–O83": 3.24, "Zn56–O118": 4.38}}]}}], "charges_tried_and_not_held": {"HSE06": {"+2": "an electron lay in the stack's own empty states, wholly or in part"}, "r²SCAN": {"+2": "an electron lay in the stack's own empty states, wholly or in part", "0": "an electron lay in the stack's own empty states, wholly or in part"}}, "agreement_of_the_functionals": {"formation_energies_of_one_sign": "1 of 1"}, "run_times": ["r²SCAN relaxation in our DFT code, 12 runs (260 to 261 atoms): 135 to 1,135 s each on 16 vCPUs (AMD EPYC, Intel Xeon, Intel Xeon 6975P-C).", "search of the defect's forms with the learned potential PET-MAD, 2 runs (261 atoms): 590 to 658 s each on 16 vCPUs (AMD EPYC).", "r²SCAN single point with a search for lower states in our DFT code, 2 runs (260 to 261 atoms): 209 to 254 s each on 32 vCPUs (AMD EPYC).", "r²SCAN rough single points on the proposed forms in our DFT code, 6 runs (261 atoms): 50 to 442 s each on 16 vCPUs (AMD EPYC, Intel Xeon).", "relaxations with a learned potential, and not DFT, 2 runs (261 atoms): 8 to 11 s each on one shared H100.", "HSE06 relaxation in our DFT code (260 atoms): 35 s on one H200.", "HSE06 single point with a search for lower states in our DFT code (260 atoms): 1,199 s on 32 vCPUs (AMD EPYC).", "HSE06 relaxation in our DFT code, 5 runs (261 to 521 atoms): 27 to 116 s each on one H100.", "HSE06 single point with a search for lower states in our DFT code (261 atoms): 77 s on one H100.", "HISS single point with a search for lower states in our DFT code (261 atoms): 83 s on one H100.", "HISS single point with a search for lower states in our DFT code (260 atoms): 1,479 s on 32 vCPUs (AMD EPYC).", "TASK single point with a search for lower states in our DFT code (261 atoms): 26 s on one H100.", "TASK single point with a search for lower states in our DFT code (260 atoms): 177 s on 32 vCPUs (AMD EPYC).", "r²SCAN relaxation in our DFT code (260 atoms): 24 s on one H100."]}